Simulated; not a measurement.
{"material": "R-3c Ni₃C(11-23) on P2₁2₁2 Pd₇Se₄(100)", "family": "joints between two conductors", "design": {"substrate": "Pd7Se4", "film": "Ni3C", "fit": 1}, "method": "One abrupt interface between two stoichiometric slabs in vacuum, at 0 K, with the film strained to the substrate. Indices are on the axes of each space group's standard setting. Each crystal was relaxed beforehand in r²SCAN+rVV10 in VASP. The learned potential PET-MAD ranked its faces and endings, and with D3 chose the arrangement, and but for magnetic metals and some other magnets set the film's thinning and inner displacements and each slab's far face, which DFT holds as they are. r²SCAN+rVV10 in our DFT code (PAW, 480 eV, dipole correction) relaxed up to 6 Å on each side of the interface, and the same atoms of each slab alone, for up to three pairs of endings. The values are those of the pair with the highest work of separation less the cost of its two cuts, which is the potential's less what the bare slabs gain in DFT.", "check_against_measurements": {"summary": "The works were compared with published values for 30 pairs. The 6 pairs of solid elements, whose values rest on estimated surface energies, were 0.27 J/m² off (root mean square), but the 24 of a metal on a carbide, nitride or boride, mostly measured as liquid drops and then raised by 28% (the median by which the solid metals' calculated surface energies exceed their liquids' measured surface tensions), were 1.3 J/m² too high on average, and their differences hardly beat predicting none (1.15 against 1.26 J/m²). The work functions of 41 faces, nearly all of elements, were 0.31 eV off, and 0.11 eV too low on average. Works between other compounds, and the distance, are unchecked. About a fifth of the library was added after this comparison: most of its magnets, ordered alloys and semimetals, every crystal of over 24 atoms, and those with Pr, Nd or a noble gas.", "properties": {"work of separation": {"bar": "missed, with an error in a change of 1.18 J/m², against a bar of 0.45 and 1.44 for predicting no change", "least_change_taken_as_resolved": "1.45 J/m²"}, "contact potential": {"bar": "missed, with an error in a change of 0.41 eV, against a bar of 0.30 and 0.82 for predicting no change", "least_change_taken_as_resolved": "0.45 eV"}}}, "warnings": ["Nothing tests how far the two crystals would react in time, or whether this interface could be grown. Other faces, endings or oxygen contents can give very different values."], "caution": "Some of these results are doubtful; see the notes after them.", "substrate": {"formula": "Pd7Se4", "space_group": "P2_12_12", "lattice_lengths_A": [6.988, 10.298, 5.315], "face": "(100)", "cells_in_the_ending": 1, "outer_planes_before_relaxing": "Pd, PdSe at 0.9 Å, Pd₂ at 1.4 Å, PdSe₂ at 2.2 Å", "on_the_relaxed_bare_face": "each element's outermost atom lies at a depth of 0.0 Å for Se and 0.3 Å for Pd", "bare_work_function_eV": 5.02}, "film": {"formula": "Ni3C", "space_group": "R-3c", "lattice_lengths_A": [4.548, 4.548, 12.779], "face": "(11-23)", "cells_in_the_ending": 1, "outer_planes_before_relaxing": "Ni₃C, Ni₃ at 0.4 Å, C at 1.2 Å, Ni₃C at 2.1 Å", "on_the_relaxed_bare_face": "each element's outermost atom lies at a depth of 0.0 Å for C and 0.0 Å for Ni", "note": "The lattice lengths are the unstrained crystal's, and the bare levels the strained film's.", "bare_work_function_eV": 5.21}, "fit": "3 cells of Ni₃C(11-23) on 2 of Pd₇Se₄(100), with [3-411] along [010], in 109.5 Å² and 232 atoms; the film is strained by −0.6% and −3.5% in the plane and +2.2% along its normal", "values": {"work_of_separation_J_per_m2": 2.65, "shortest_distance_across_A": 2.06, "contact_potential_eV": 0.19}, "standard_errors": {"work_of_separation_J_per_m2": 0.02, "contact_potential_eV": 0.07, "shortest_distance_across_A": 0.03}, "definitions": {"work_of_separation_J_per_m2": "The energy to part the interface into two relaxed slabs, with the film still strained.", "shortest_distance_across_A": "The shortest distance between an atom of the substrate and one of the film.", "contact_potential_eV": "The film's work function less the substrate's, on the bare faces that join.", "standard_errors": "Rough allowances for tied endings, a field in a slab, charge in r²SCAN's bands or a semimetal's gap on the k-mesh. They aren't statistical, and leave out the method's own error."}, "search": ["the learned potential PET-MAD, with D3's dispersion, relaxed 120 placings of 6 pairs of endings, and has a work of separation of 2.80 J/m² for this one", "Pd₇Se₄ ends, before relaxing and in one cell of its face, in Pd, PdSe at 0.9 Å, Pd₂ at 1.4 Å, PdSe₂ at 2.2 Å", "Ni₃C ends, before relaxing and in one cell of its face, in Ni₃C, Ni₃ at 0.4 Å, C at 1.2 Å, Ni₃C at 2.1 Å"], "other_endings": ["in the same DFT with Ni₃C ending in C, Ni₃C at 0.9 Å, Ni₃ at 1.2 Å, C at 2.0 Å, which ranks 0.05 J/m² behind: contact potential +0.32 eV and work of separation 2.60 J/m², with a bare work function of 5.34 eV for Ni₃C and C–Pd nearest across (its joined cell's furthest atom, of Pd, moved 1.20 Å; less sure, for a rearranged joined cell and a rearranged bare slab)", "in the same DFT with Pd₇Se₄ ending in PdSe, Pd₂ at 0.6 Å, PdSe₂ at 1.3 Å, Pd₂ at 2.1 Å, which ranks 0.10 J/m² behind: contact potential +0.22 eV and work of separation 2.56 J/m², with a bare work function of 4.99 eV for Pd₇Se₄ and C–Pd nearest across (its joined cell's furthest atom, of Pd, moved 1.51 Å; less sure, for a rearranged joined cell)", "another pair of endings ties with the first, in this ranking or in the potential's alone, so its values could have come first"], "bonding": "shortest distance across 2.06 Å (C–Pd, the film's atom first); contacts within 1.17 times their covalent radii and 0.7 Å of both atoms' shortest: C–Pd 1.8 per nm² at 2.06–2.15 Å, Ni–Se 6.4 per nm² at 2.28–2.79 Å, Ni–Pd 26.5 per nm² at 2.46–2.97 Å", "structure": {"cell_A": [[0.0, 10.298, 0.0], [-10.63, 0.0, 0.0], [0.0, 0.0, 40.32]], "symbols": "Se Pd Pd Pd Se Se Pd Pd Se Pd Pd Se Pd Pd Pd Se Se Pd Pd Se Pd Pd Se Pd Pd Pd Se Se Pd Pd Se Pd Pd Se Pd Pd Pd Se Se Pd Pd Se Pd Pd Se Pd Pd Pd Se Se Pd Pd Se Pd Pd Se Pd Pd Pd Se Se Pd Pd Se Pd Pd Se Pd Pd Pd Se Se Pd Pd Se Pd Pd Se Pd Pd Pd Se Se Pd Pd Se Pd Pd C Ni Ni Ni C Ni Ni Ni C Ni Ni Ni C Ni Ni Ni C Ni Ni Ni C Ni Ni Ni C Ni Ni Ni C Ni Ni Ni C Ni Ni Ni C Ni Ni Ni C Ni Ni Ni C Ni Ni Ni C Ni Ni Ni C Ni Ni Ni C Ni Ni Ni C Ni Ni Ni C Ni Ni Ni C Ni Ni Ni C Ni Ni Ni C Ni Ni Ni C Ni Ni Ni C Ni Ni Ni C Ni Ni Ni C Ni Ni Ni C Ni Ni Ni C Ni Ni Ni C Ni Ni Ni C Ni Ni Ni C Ni Ni Ni C Ni Ni Ni C Ni Ni Ni C Ni Ni Ni C Ni Ni Ni C Ni Ni Ni C Ni Ni Ni C Ni Ni Ni", "substrate_atoms": 88, "positions_from_the_learned_potential_A": [[-0.77, 2.09, 7.35], [-4.43, 3.74, 7.9], [-2.67, 7.93, 8.24], [-0.76, 10.23, 8.54], [-3.53, 10.21, 8.41], [-2.58, 5.38, 8.14], [-2.52, 2.2, 9.0], [-4.49, 6.33, 9.32], [-0.82, 7.98, 9.78], [-0.98, 4.32, 9.71], [-4.38, 9.48, 10.64], [-4.33, 2.95, 10.58], [-0.79, 1.4, 11.02], [-2.67, 7.42, 11.31], [-4.41, 5.11, 11.9], [-1.79, 5.13, 11.91], [-2.58, 0.09, 11.95], [-2.69, 2.82, 12.49], [-0.86, 8.93, 12.77], [-4.34, 7.42, 13.11], [-4.52, 0.85, 13.21], [-0.79, 6.0, 14.06], [-0.98, 2.27, 14.16], [-4.45, 3.78, 14.5], [-2.62, 7.97, 14.78], [-0.92, 0.01, 15.35], [-3.55, 10.26, 15.31], [-2.66, 5.14, 15.33], [-2.72, 2.24, 15.94], [-4.47, 6.49, 16.27], [-0.87, 8.09, 16.55], [-0.81, 4.13, 16.67], [-4.46, 9.51, 17.46], [-4.52, 2.71, 17.58], [-0.96, 1.45, 17.93], [-2.64, 7.56, 18.11], [-4.63, 4.79, 19.26], [-2.29, 4.97, 18.44], [-2.69, 0.12, 18.92], [-1.22, 3.37, 19.9], [-0.84, 8.99, 19.73], [-3.98, 7.5, 20.16], [-3.81, 2.13, 19.87], [-1.39, 6.21, 20.24], [-6.09, 2.09, 7.35], [-9.74, 3.74, 7.9], [-7.99, 7.93, 8.24], [-6.07, 10.23, 8.54], [-8.84, 10.21, 8.41], [-7.9, 5.38, 8.14], [-7.83, 2.2, 9.0], [-9.81, 6.33, 9.32], [-6.13, 7.98, 9.78], [-6.3, 4.32, 9.71], [-9.69, 9.48, 10.64], [-9.64, 2.95, 10.58], [-6.1, 1.4, 11.02], [-7.99, 7.42, 11.31], [-9.73, 5.11, 11.9], [-7.1, 5.13, 11.91], [-7.9, 0.09, 11.95], [-8.01, 2.82, 12.49], [-6.18, 8.93, 12.77], [-9.65, 7.42, 13.11], [-9.84, 0.85, 13.21], [-6.11, 6.0, 14.06], [-6.29, 2.27, 14.16], [-9.77, 3.78, 14.5], [-7.94, 7.97, 14.78], [-6.26, 0.0, 15.38], [-8.86, 0.01, 15.41], [-7.97, 5.13, 15.39], [-7.91, 2.3, 16.04], [-9.79, 6.43, 16.25], [-6.26, 8.08, 16.58], [-6.12, 4.31, 16.73], [-9.86, 9.63, 17.61], [-9.55, 2.75, 17.79], [-6.33, 1.26, 18.2], [-8.13, 7.6, 18.09], [-9.72, 4.99, 18.82], [-7.09, 5.07, 18.89], [-7.82, 9.96, 19.27], [-7.99, 2.96, 19.9], [-5.16, 9.88, 20.05], [-9.72, 7.16, 19.92], [-9.81, 0.94, 20.04], [-6.39, 7.23, 20.06], [-1.82, 9.6, 32.97], [-7.86, 1.24, 32.2], [-9.25, 9.19, 32.17], [-10.28, 6.95, 32.2], [-8.47, 2.96, 32.19], [-0.68, 0.19, 31.95], [-10.17, 2.37, 31.93], [-1.87, 8.16, 31.96], [-0.99, 3.19, 31.13], [-0.03, 8.56, 30.24], [-8.34, 2.84, 30.26], [-9.44, 0.61, 30.2], [-0.55, 0.04, 30.06], [-10.49, 4.08, 29.89], [-2.28, 9.74, 29.9], [-1.07, 1.8, 29.86], [-0.14, 7.14, 29.05], [-9.81, 2.2, 28.21], [-0.41, 10.19, 28.2], [-1.53, 7.97, 28.16], [-10.35, 3.97, 28.03], [-2.56, 1.16, 27.85], [-1.45, 3.38, 27.88], [-3.8, 9.17, 27.83], [-9.93, 0.78, 27.01], [-1.9, 9.56, 26.17], [-10.21, 3.83, 26.17], [-0.7, 1.61, 26.14], [-2.44, 1.03, 25.98], [-8.81, 1.67, 25.81], [-0.62, 7.33, 25.84], [-10.05, 9.67, 25.8], [-2.02, 8.15, 24.95], [-1.05, 3.18, 24.19], [-2.29, 0.91, 24.11], [-3.41, 8.99, 24.07], [-8.68, 1.56, 23.92], [-0.92, 9.07, 23.77], [-10.41, 0.97, 23.86], [-9.18, 3.35, 23.76], [-1.14, 1.82, 22.91], [-0.19, 7.23, 22.2], [-8.41, 1.44, 22.12], [-9.7, 9.57, 22.08], [-0.8, 8.95, 21.89], [-10.52, 2.61, 21.86], [-2.5, 8.31, 21.8], [-1.33, 0.42, 21.69], [-8.9, 6.17, 32.97], [-4.31, 8.11, 32.2], [-5.7, 5.76, 32.17], [-6.73, 3.52, 32.2], [-4.93, 9.82, 32.19], [-7.77, 7.05, 31.95], [-6.63, 9.24, 31.93], [-8.96, 4.73, 31.96], [-8.07, 10.05, 31.13], [-7.12, 5.13, 30.24], [-4.79, 9.71, 30.26], [-5.9, 7.48, 30.2], [-7.63, 6.9, 30.06], [-6.94, 0.65, 29.89], [-9.36, 6.31, 29.9], [-8.16, 8.66, 29.86], [-7.23, 3.71, 29.05], [-6.27, 9.06, 28.21], [-7.5, 6.76, 28.2], [-8.61, 4.54, 28.16], [-6.8, 0.53, 28.03], [-9.65, 8.03, 27.85], [-8.54, 10.25, 27.88], [-0.25, 5.73, 27.83], [-6.39, 7.65, 27.01], [-8.98, 6.14, 26.2], [-6.67, 0.4, 26.15], [-7.78, 8.48, 26.12], [-9.51, 7.91, 25.98], [-5.28, 8.53, 25.8], [-7.7, 3.89, 25.86], [-6.49, 6.24, 25.8], [-9.1, 4.73, 25.0], [-8.14, 10.08, 24.13], [-9.36, 7.84, 24.12], [-10.46, 5.58, 24.08], [-5.15, 8.4, 23.94], [-7.98, 5.64, 23.83], [-6.89, 7.86, 23.78], [-5.7, 10.18, 23.68], [-8.24, 8.73, 22.85], [-7.29, 3.68, 22.16], [-5.01, 8.32, 22.11], [-6.15, 5.99, 22.19], [-7.88, 5.35, 22.01], [-7.23, 9.56, 21.54], [-9.55, 4.86, 21.55], [-8.39, 7.15, 21.81], [-5.36, 2.74, 32.97], [-0.77, 4.68, 32.2], [-2.16, 2.32, 32.17], [-3.19, 0.09, 32.2], [-1.39, 6.39, 32.19], [-4.22, 3.62, 31.95], [-3.08, 5.81, 31.93], [-5.41, 1.29, 31.96], [-4.53, 6.62, 31.13], [-3.57, 1.7, 30.24], [-1.25, 6.28, 30.26], [-2.35, 4.04, 30.2], [-4.09, 3.47, 30.06], [-3.4, 7.51, 29.89], [-5.82, 2.87, 29.9], [-4.62, 5.23, 29.86], [-3.69, 0.27, 29.05], [-2.72, 5.63, 28.21], [-3.96, 3.33, 28.2], [-5.07, 1.11, 28.16], [-3.26, 7.4, 28.03], [-6.11, 4.59, 27.85], [-4.99, 6.82, 27.88], [-7.34, 2.3, 27.83], [-2.85, 4.22, 27.01], [-5.45, 2.68, 26.16], [-3.13, 7.27, 26.16], [-4.24, 5.05, 26.13], [-5.97, 4.46, 26.0], [-1.72, 5.11, 25.83], [-4.17, 0.45, 25.84], [-2.97, 2.8, 25.81], [-5.55, 1.26, 24.94], [-4.59, 6.63, 24.13], [-5.82, 4.32, 24.14], [-6.93, 2.11, 24.06], [-1.56, 4.96, 23.97], [-4.44, 2.17, 23.76], [-3.3, 4.38, 23.84], [-2.11, 6.72, 23.75], [-4.69, 5.17, 22.93], [-3.76, 0.27, 22.12], [-1.28, 4.74, 22.2], [-2.57, 2.65, 22.11], [-4.32, 1.99, 21.88], [-3.52, 5.92, 21.73], [-6.05, 1.52, 21.59], [-4.89, 3.76, 21.73]], "relaxed_positions_A": [[-0.77, 2.09, 7.35], [-4.43, 3.74, 7.9], [-2.67, 7.93, 8.24], [-0.76, 10.23, 8.54], [-3.53, 10.21, 8.41], [-2.58, 5.38, 8.14], [-2.52, 2.2, 9.0], [-4.49, 6.33, 9.32], [-0.82, 7.98, 9.78], [-0.98, 4.32, 9.71], [-4.38, 9.48, 10.64], [-4.33, 2.95, 10.58], [-0.79, 1.4, 11.02], [-2.67, 7.42, 11.31], [-4.41, 5.11, 11.9], [-1.79, 5.13, 11.91], [-2.58, 0.09, 11.95], [-2.69, 2.82, 12.49], [-0.86, 8.93, 12.77], [-4.34, 7.42, 13.11], [-4.52, 0.85, 13.21], [-0.79, 6.0, 14.06], [-0.98, 2.27, 14.16], [-4.45, 3.78, 14.5], [-2.62, 7.97, 14.78], [-0.91, 0.01, 15.36], [-3.55, 10.27, 15.32], [-2.66, 5.14, 15.32], [-2.7, 2.26, 15.94], [-4.48, 6.51, 16.25], [-0.89, 8.09, 16.54], [-0.8, 4.15, 16.65], [-4.49, 9.56, 17.48], [-4.5, 2.73, 17.6], [-0.93, 1.48, 17.95], [-2.68, 7.59, 18.09], [-4.63, 4.78, 19.23], [-2.26, 5.03, 18.4], [-2.65, 0.1, 18.87], [-1.34, 3.39, 19.92], [-0.82, 8.97, 19.76], [-4.0, 7.51, 20.16], [-3.83, 2.04, 19.91], [-1.44, 6.24, 20.28], [-6.09, 2.09, 7.35], [-9.74, 3.74, 7.9], [-7.99, 7.93, 8.24], [-6.07, 10.23, 8.54], [-8.84, 10.21, 8.41], [-7.9, 5.38, 8.14], [-7.83, 2.2, 9.0], [-9.81, 6.33, 9.32], [-6.13, 7.98, 9.78], [-6.3, 4.32, 9.71], [-9.69, 9.48, 10.64], [-9.64, 2.95, 10.58], [-6.1, 1.4, 11.02], [-7.99, 7.42, 11.31], [-9.73, 5.11, 11.9], [-7.1, 5.13, 11.91], [-7.9, 0.09, 11.95], [-8.01, 2.82, 12.49], [-6.18, 8.93, 12.77], [-9.65, 7.42, 13.11], [-9.84, 0.85, 13.21], [-6.11, 6.0, 14.06], [-6.29, 2.27, 14.16], [-9.77, 3.78, 14.5], [-7.94, 7.97, 14.78], [-6.26, 0.0, 15.37], [-8.87, 0.0, 15.41], [-7.97, 5.15, 15.37], [-7.9, 2.29, 16.02], [-9.79, 6.46, 16.25], [-6.27, 8.09, 16.6], [-6.14, 4.3, 16.71], [-9.88, 9.61, 17.63], [-9.53, 2.74, 17.77], [-6.34, 1.29, 18.2], [-8.15, 7.58, 18.11], [-9.76, 4.92, 18.88], [-7.1, 5.11, 18.86], [-7.85, 10.01, 19.24], [-7.97, 2.95, 19.88], [-5.19, 9.86, 20.05], [-9.72, 7.11, 19.93], [-9.81, 0.96, 20.07], [-6.41, 7.25, 20.08], [-1.82, 9.59, 33.0], [-7.87, 1.23, 32.23], [-9.26, 9.18, 32.19], [-10.29, 6.94, 32.22], [-8.48, 2.94, 32.21], [-0.69, 0.18, 31.97], [-10.18, 2.36, 31.96], [-1.88, 8.15, 31.98], [-0.99, 3.17, 31.16], [-0.04, 8.55, 30.27], [-8.34, 2.83, 30.28], [-9.45, 0.6, 30.22], [-0.55, 0.03, 30.09], [-10.49, 4.06, 29.91], [-2.29, 9.72, 29.92], [-1.08, 1.79, 29.88], [-0.15, 7.12, 29.07], [-9.82, 2.18, 28.23], [-0.42, 10.18, 28.22], [-1.54, 7.96, 28.18], [-10.36, 3.95, 28.05], [-2.57, 1.15, 27.87], [-1.46, 3.37, 27.91], [-3.81, 9.15, 27.85], [-9.94, 0.77, 27.03], [-1.92, 9.55, 26.2], [-10.23, 3.82, 26.18], [-0.71, 1.6, 26.16], [-2.44, 1.02, 26.0], [-8.83, 1.67, 25.83], [-0.63, 7.34, 25.87], [-10.06, 9.66, 25.82], [-2.02, 8.15, 24.96], [-1.08, 3.18, 24.21], [-2.3, 0.92, 24.13], [-3.42, 8.98, 24.08], [-8.69, 1.56, 23.95], [-0.93, 9.09, 23.79], [-10.42, 0.99, 23.89], [-9.19, 3.35, 23.77], [-1.15, 1.81, 22.92], [-0.19, 7.22, 22.23], [-8.45, 1.48, 22.14], [-9.69, 9.56, 22.09], [-0.8, 8.94, 21.91], [-10.58, 2.65, 21.85], [-2.5, 8.32, 21.81], [-1.33, 0.42, 21.7], [-8.91, 6.16, 33.0], [-4.32, 8.09, 32.23], [-5.71, 5.74, 32.19], [-6.74, 3.51, 32.22], [-4.94, 9.81, 32.21], [-7.77, 7.04, 31.97], [-6.64, 9.23, 31.96], [-8.96, 4.71, 31.98], [-8.08, 10.04, 31.16], [-7.13, 5.11, 30.27], [-4.8, 9.7, 30.28], [-5.91, 7.46, 30.22], [-7.64, 6.89, 30.09], [-6.95, 0.63, 29.91], [-9.37, 6.29, 29.92], [-8.17, 8.65, 29.88], [-7.24, 3.69, 29.07], [-6.27, 9.05, 28.23], [-7.51, 6.75, 28.22], [-8.62, 4.53, 28.18], [-6.81, 0.52, 28.05], [-9.66, 8.01, 27.87], [-8.54, 10.24, 27.91], [-0.26, 5.72, 27.85], [-6.4, 7.64, 27.03], [-9.0, 6.13, 26.23], [-6.68, 0.39, 26.17], [-7.79, 8.47, 26.14], [-9.52, 7.9, 26.0], [-5.29, 8.54, 25.82], [-7.72, 3.89, 25.89], [-6.5, 6.24, 25.81], [-9.11, 4.73, 25.01], [-8.17, 10.08, 24.15], [-9.36, 7.84, 24.13], [-10.48, 5.58, 24.12], [-5.16, 8.4, 23.96], [-8.0, 5.65, 23.85], [-6.9, 7.87, 23.81], [-5.71, 10.18, 23.71], [-8.24, 8.74, 22.86], [-7.3, 3.68, 22.16], [-5.01, 8.33, 22.14], [-6.16, 5.99, 22.21], [-7.87, 5.35, 22.01], [-7.24, 9.56, 21.54], [-9.58, 4.91, 21.64], [-8.39, 7.16, 21.82], [-5.37, 2.72, 33.0], [-0.78, 4.66, 32.23], [-2.17, 2.31, 32.19], [-3.2, 0.07, 32.22], [-1.4, 6.38, 32.21], [-4.23, 3.61, 31.97], [-3.09, 5.79, 31.96], [-5.42, 1.28, 31.98], [-4.54, 6.6, 31.16], [-3.58, 1.68, 30.27], [-1.26, 6.26, 30.28], [-2.36, 4.03, 30.22], [-4.1, 3.46, 30.09], [-3.41, 7.5, 29.91], [-5.83, 2.86, 29.92], [-4.63, 5.22, 29.88], [-3.69, 0.26, 29.07], [-2.73, 5.62, 28.23], [-3.97, 3.31, 28.22], [-5.08, 1.1, 28.18], [-3.27, 7.39, 28.05], [-6.12, 4.58, 27.87], [-5.0, 6.8, 27.91], [-7.35, 2.29, 27.85], [-2.86, 4.2, 27.03], [-5.46, 2.68, 26.19], [-3.14, 7.26, 26.17], [-4.25, 5.04, 26.15], [-5.98, 4.46, 26.01], [-1.74, 5.11, 25.85], [-4.18, 0.45, 25.86], [-2.98, 2.79, 25.83], [-5.57, 1.27, 24.96], [-4.61, 6.62, 24.16], [-5.84, 4.33, 24.15], [-6.95, 2.12, 24.08], [-1.58, 4.97, 23.99], [-4.46, 2.18, 23.79], [-3.32, 4.39, 23.89], [-2.12, 6.74, 23.75], [-4.7, 5.17, 22.94], [-3.76, 0.27, 22.14], [-1.33, 4.74, 22.22], [-2.59, 2.64, 22.13], [-4.34, 1.97, 21.91], [-3.56, 5.93, 21.73], [-6.08, 1.52, 21.66], [-4.89, 3.75, 21.75]], "largest_force_eV_per_A": 0.024}, "notes_on_the_results": {"warnings": ["The joined cell has rearranged, moving an atom of Pd in Pd₇Se₄ by 1.6 Å, and another search could end elsewhere.", "Alone, the slab of Pd₇Se₄ has rearranged, moving an atom of Pd by 2.6 Å. Its bare levels are that slab's, and the work is measured against it."]}, "run_times": ["structure search with the learned potential PET-MAD and D3 (232 atoms): 1,365 s on 16 vCPUs (AMD EPYC).", "r²SCAN+rVV10 relaxation of a slab in our DFT code, 7 runs (88 to 232 atoms): 128 to 1,968 s each on 16 vCPUs (AMD EPYC).", "r²SCAN+rVV10 single point of a slab in our DFT code, 3 runs (232 atoms): 572 to 1,007 s each on 60 vCPUs (Intel Xeon).", "r²SCAN+rVV10 single point of a slab in our DFT code, 4 runs (88 to 144 atoms): 139 to 386 s each on 16 vCPUs (AMD EPYC)."]}